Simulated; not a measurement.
{"formula": "BaCa(BO3)F", "space_group": "Cm", "property": "band gap under pressure", "method": {"name": "r²SCAN, from cells of slightly less and more volume with the shape and atoms relaxed, at 0 K", "program": "dft", "known_error": "In our tests of r²SCAN on nine mostly stiff crystals without moments, the gap's dE/d ln V was on average 1.0 eV from the measured one and its dE/dP 7 meV per GPa, though a soft crystal's error per GPa can be many times that."}, "notes": ["The remaining notes are on the crystal's structure and ground state.", "The gap in r²SCAN is typically 20 to 30% too narrow, by our tests."], "values": {"gap_slope_with_pressure_meV_per_GPa": 48.8, "gap_slope_with_log_volume_eV": -3.79, "least_direct_gap_slope_with_log_volume_eV": -4.15, "hydrostatic_bulk_modulus_GPa": 77.7}, "structure": {"cell": {"a": 8.764, "b": 15.894, "c": 4.416, "beta": 90.69}, "sites": [["Ba", "2a", 0, 0, 0], ["Ba", "4b", 0.0787, 0.3494, 0.9376], ["Ca", "2a", 0.3355, 0, 0.4914], ["Ca", "4b", 0.4087, 0.3056, 0.4378], ["B", "2a", 0.7095, 0, 0.4639], ["B", "4b", 0.2193, 0.1629, 0.4528], ["O", "2a", 0.5913, 0, 0.6677], ["O", "4b", 0.1203, 0.0951, 0.4674], ["O", "4b", 0.1611, 0.244, 0.4467], ["O", "4b", 0.2697, 0.4252, 0.3629], ["O", "4b", 0.3756, 0.1508, 0.4449], ["F", "2a", 0.3105, 0, 0.9903], ["F", "4b", 0.4001, 0.3069, 0.9363]], "relaxed_in": "r²SCAN", "starting_structure": "a calculated one from the Materials Project"}, "ground_state": {"method": "r²SCAN", "program": "dft", "energy_above_hull_meV_per_atom": 7, "band_gap_eV": 4.53, "magnetic_order": "none"}, "notes_on_the_results": {"notes": ["With 2% less and more volume (steps of 0.02 in ln V), and the shape and atoms relaxed, the pressure changes by +1.63 and −1.47 GPa, which is a bulk modulus of 77.7 GPa. Each 1% of volume changes a by 0.36%, b by 0.26% and c by 0.38%, and the angles too.", "The r²SCAN gap changes by +77 meV when squeezed and by −74 meV when stretched, so dE/d ln V is −3.79 eV and dE/dP is 48.8 meV per GPa.", "The least direct gap changes by +85 meV when squeezed and by −81 meV when stretched, so its dE/d ln V is −4.15 eV and its dE/dP is 53.4 meV per GPa.", "The remaining notes are on the crystal's structure and ground state.", "The crystal's relaxation began in space group P1 with 21 atoms in the primitive cell, and ended within 0.03 Å of the higher symmetry of space group Cm."]}, "run_times": {"this_property": ["r²SCAN relaxation in a fixed cell, 9 runs (21 atoms, 144 k-points): from 32 s (1 step) to 75 s (5 steps) on 16 vCPUs, summing to 8.0 min.", "r²SCAN single point with band energies, 3 runs (21 atoms, 36 k-points, bands at 61 k-points): 13 to 18 s each on 16 vCPUs (AMD EPYC), summing to 46 s.", "Together these used 2.3 vCPU-hours."]}}